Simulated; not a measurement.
{"formula": "Bi10O12(SeO4)3", "space_group": "C2", "property": "point defect", "of": {"defect": "interstitial Li"}, "method": {"name": "r²SCAN supercell at one k-point, searched from several starting structures in PBEsol, corrected for its size, and set against HSE06's band edges", "program": "VASP 6.6.1, with our DFT code for the band edges and the permittivity, and pydefect 0.10.1 for the correction"}, "notes": ["Charges from +1 to −1 were calculated, in a supercell of 74 atoms whose images lie 10.2 Å apart. There, at one mean-value k-point, away from Γ, VASP relaxed seven defect structures with PBEsol, and then, with r²SCAN, the best at each charge that the defect held. A relaxation stops, often at its first step in the second functional, once it is predicted to gain under 4 meV more in the first or 8 meV in the second, and that gain is counted. One that runs out of steps may have up to 50 meV left. The size correction (after Kumagai and Oba) uses a static permittivity of 20 to 44 by axis.", "Only its likeliest places were calculated, so a lower one may have been missed. Only the nearest neighbours are listed, so longer bonds may be left out. In such a compound of Bi, HSE06's gap may be too wide as well as too narrow, and the levels' depths err with it. The edges' error also passes into the formation energies of charged states, and of those with a shallow or localised carrier.", "The remaining notes are on the crystal's structure and ground state.", "With spin–orbit coupling a gap in r²SCAN is usually too narrow, so it needn't be nearer the real one than the gap without."], "caution": "Some of these results are doubtful; see the notes after them.", "values": {"host_band_gap_eV": 3.91, "stable_charges": [1], "further_charges_may_be_stable": true, "transition_levels": [], "formation_energy_with_fermi_level_at_valence_band_top_eV": {"+1": -0.9}, "formation_energy_with_fermi_level_in_mid_gap_eV": 1.06, "growth_for_these_energies": {"chemical_potentials_from_elements_at_0_K_eV": {"Li": -3.3}, "in_equilibrium_with": ["solid Bi₁₄O₂₀(SeO₄) (structure by analogy)", "solid Bi₂O₂(SeO₃) from the Materials Project", "solid Li₂SeO₄ from the Materials Project"]}}, "structure": {"cell": {"a": 23.791, "b": 5.706, "c": 8.502, "beta": 97}, "sites": [["Bi", "4c", 0.0347, 0, 0.3156], ["Bi", "4c", 0.077, 0.4985, 0.5877], ["Bi", "4c", 0.1463, 0.4959, 0.2398], ["Bi", "4c", 0.1933, 0.9236, 0.5443], ["Bi", "4c", 0.2412, 0.4961, 0.8152], ["Se", "2a", 0, 0.4875, 0], ["Se", "4c", 0.1304, 0.9728, 0.9177], ["O", "2b", 0, 0.2064, 0.5], ["O", "2b", 0, 0.7231, 0.5], ["O", "4c", 0.0201, 0.3278, 0.8553], ["O", "4c", 0.0526, 0.6543, 0.079], ["O", "4c", 0.0798, 0.9031, 0.7759], ["O", "4c", 0.1007, 0.274, 0.3942], ["O", "4c", 0.1077, 0.7578, 0.4154], ["O", "4c", 0.1127, 0.0972, 0.0794], ["O", "4c", 0.1686, 0.7366, 0.9735], ["O", "4c", 0.1739, 0.1518, 0.8371], ["O", "4c", 0.1771, 0.5726, 0.6336], ["O", "4c", 0.2207, 0.7593, 0.3395], ["O", "4c", 0.2235, 0.2758, 0.3129]], "relaxed_in": "r²SCAN", "starting_structure": "a guess, made by putting other elements into another crystal's structure, and relaxing or resizing it with learned potentials"}, "ground_state": {"method": "r²SCAN", "program": "our DFT code", "energy_above_hull_meV_per_atom": 0, "magnetic_order": "none"}, "notes_on_the_results": {"notes": ["Aligned by the mean electrostatic potential, HSE06's valence-band top lies 0.51 eV below r²SCAN's, and its conduction-band bottom 0.29 eV above r²SCAN's, whose gap is 3.10 eV with the supercell's settings. These values leave out spin–orbit coupling, which narrows the ground state's gap by 0.28 eV. Unless it is said below, a deep level stays put while those edges move, so its depth changes by that edge's shift.", "At a charge of +1, it has 4 O at 2.13 to 2.22 Å. At a charge of −1, it has 4 O at 1.95 to 2.26 Å, and one O atom has moved 1.3 Å away from it.", "By these energies the crystal can't form from O₂ at 1000 K and 1 bar (−1.10 eV for O), so the growth that needs the least of that gas is taken, whether or not it is the best. From its element at 0 K, whatever else that would form, it costs 3.30 eV less.", "The following capture's numbers are only for information, and aren't settled, since the energy of one of its two charges isn't. At a charge of 0 the defect can capture a hole from the valence-band top, which frees 2.40 eV. The atoms then move, by 7.0 amu^½ Å in mass-weighted distance, and give 1.62 eV to phonons, so the emission peaks at 0.78 eV. Of that relaxation, 0.27 eV is the correction for the cell's size, mostly for the ions' polarisation beyond it. The motion and its forces are only those within the cell. By the forces that set off that motion, the phonons' mean energy is 42 meV, and so the Huang–Rhys factor is 39. That makes the band 0.61 eV wide at half its height in the cold, and 0.75 eV at 300 K. The two states' parabolas cross 0.09 eV up, which is the classical barrier to capture without light. Any error in HSE06's gap passes into these energies. This capture is at the level (+1/0), 2.40 eV above the valence-band top and 1.51 eV below the conduction-band bottom. That isn't among the levels above, since the state at a charge of 0 misses being stable by 0.27 eV where it comes nearest. In that state the electron traps itself. 25% of its orbital is on one O, with 25% on another O and 23% on one Se nearby. The first O's bond to Se, of 1.65 Å, lengthens by 0.15 Å. Another bond of 1.65 Å, between one O and one Se, lengthens by 0.16 Å.", "At a charge of −1 at least one starting structure didn't settle, or rearranged the whole cell, and is left out. At a charge of −1 the defect has more electrons than its kind usually holds. The extra electrons may be trapped on the host's atoms beside it, and no run shows whether they would be lower if trapped far away.", "A charge more negative than 0 would be unusual for this defect, and isn't counted. Whether a charge more negative than +1 is stable isn't known, since that turns on an energy that this method can't give.", "These numbers aren't settled, and are only for information. With the Fermi level at the valence-band top, the formation energy came out at 1.51 eV at a charge of 0 and 3.37 eV at −1. Counted from the valence-band top, the runs put the level (+1/−1) at 2.13 eV.", "With the Fermi level less than 0.90 eV above the valence-band top its energy is below zero, so it would form until it had pushed the Fermi level back.", "The remaining notes are on the crystal's structure and ground state.", "The ground state's band edges weren't searched for again with spin–orbit coupling, so its gap with that may be too wide.", "Without spin–orbit coupling, a wide gap in r²SCAN of an oxide of Bi is typically within about 10% of the measured edge of absorption."], "on_the_method": {"known_error": "This sort of defect wasn't checked systematically, but donors' levels deeper than 0.1 eV were 0.4 eV from measured ones on average, and anion vacancies' 0.6 eV; formation energies were 0.5 eV off for Schottky and Frenkel pairs, nearly all in halides, and a like calculation of neutral oxygen vacancies was 0.8 eV off."}}, "run_times": {"this_property": ["Our DFT code, r²SCAN single point, 2 runs (37 atoms): 15 s (25 k-points) and 37 s (80 k-points) on 16 vCPUs (AMD EPYC).", "Our DFT code, HSE06 single point with band energies (37 atoms, 15 k-points, bands at 6 k-points): 19 min on 16 vCPUs (Intel Xeon).", "Our DFT code, r²SCAN single point with band energies (37 atoms, 36 k-points, bands at 4 k-points): 30 s on 16 vCPUs (Intel Xeon).", "Our DFT code, r²SCAN DFPT Γ-point phonons, permittivity and Born charges with their ground state (37 atoms, 25 k-points, further k-points of its own for the field's response): 4.6 min on 16 vCPUs (AMD EPYC).", "Our DFT code, r²SCAN DFPT Γ-point phonons with their ground state (37 atoms, 80 k-points): 14 min on 16 vCPUs (AMD EPYC).", "pydefect, finite-size charge corrections, 14 runs: 2 to 4 s each on 4 vCPUs (Intel Xeon), summing to 35 s.", "Its runs, timed or not, include those on the perfect crystal, and any on an element, but not those behind its hull of competing phases."]}}